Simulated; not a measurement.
{"formula": "C18H14N4O2", "space_group": "P-1", "property": "electric field gradients and quadrupole couplings", "method": {"name": "r²SCAN+rVV10", "program": "dft", "known_error": "In our tests on 74 crystals, 83 quadrupole couplings of various elements lay typically 10% from the measured ones, and within 25% four times in five, though small ones can be far off."}, "notes": ["The gradients are for atoms at rest. Vzz is the tensor's principal value of largest size. A coupling is the size of eQVzz/h, for the isotope's tabulated quadrupole moment Q (Stone, IAEA, INDC(NDS)-0833, 2021). A site's number counts its element's sites in the structure's order.", "Our tests had no ²H, and no ¹⁴N in a molecule. Where water or a CH₃, NH₃ or NH₄ group turns, a measured coupling is an average, and can be far smaller.", "The remaining notes are on the crystal's structure and ground state.", "In a crystal of molecules, the gap in r²SCAN+rVV10 was typically 35 to 45% narrower than by G₀W₀ in our tests."], "structure": {"cell": {"a": 5.709, "b": 7.596, "c": 8.685, "alpha": 81.65, "beta": 75.22, "gamma": 72.13}, "sites": [["C", "2i", 0.0266, 0.4345, 0.3533], ["C", "2i", 0.0438, 0.3571, 0.2013], ["C", "2i", 0.2105, 0.4698, 0.5629], ["C", "2i", 0.2384, 0.4037, 0.4168], ["C", "2i", 0.2498, 0.1498, 0.9039], ["C", "2i", 0.2923, 0.8044, 0.255], ["C", "2i", 0.3575, 0.2712, 0.9492], ["C", "2i", 0.3866, 0.0462, 0.7748], ["C", "2i", 0.3783, 0.933, 0.3059], ["H", "2i", 0.066, 0.1391, 0.9693], ["H", "2i", 0.1121, 0.7807, 0.3159], ["H", "2i", 0.2649, 1.0128, 0.4066], ["H", "2i", 0.3082, 0.9489, 0.7398], ["H", "2i", 0.3435, 0.4602, 0.1005], ["H", "2i", 0.3717, 0.4465, 0.6146], ["H", "2i", 0.4243, 0.3297, 0.3523], ["O", "2i", 0.1157, 0.714, 0.8116], ["N", "2i", 0.2514, 0.3696, 0.0851], ["N", "2i", 0.421, 0.702, 0.1315]], "relaxed_in": "r²SCAN+rVV10", "starting_structure": "a measured one from the Crystallography Open Database"}, "values": {"sites": {"C1": {"Vzz_1e21_V_per_m2": 2.55, "asymmetry": 0.45}, "C2": {"Vzz_1e21_V_per_m2": 3.22, "asymmetry": 0.62}, "C3": {"Vzz_1e21_V_per_m2": 3.26, "asymmetry": 0.07}, "C4": {"Vzz_1e21_V_per_m2": 3.08, "asymmetry": 0.12}, "C5": {"Vzz_1e21_V_per_m2": 2.53, "asymmetry": 0.47}, "C6": {"Vzz_1e21_V_per_m2": 3.05, "asymmetry": 0.68}, "C7": {"Vzz_1e21_V_per_m2": -2.42, "asymmetry": 0.56}, "C8": {"Vzz_1e21_V_per_m2": 3.94, "asymmetry": 0.01}, "C9": {"Vzz_1e21_V_per_m2": 2.41, "asymmetry": 0.23}, "H1": {"Vzz_1e21_V_per_m2": 2.86, "asymmetry": 0.05, "isotope": "2H", "quadrupole_coupling_size_MHz": 0.197, "highest_NQR_line_MHz": 0.151}, "H2": {"Vzz_1e21_V_per_m2": 2.8, "asymmetry": 0.07, "isotope": "2H", "quadrupole_coupling_size_MHz": 0.194, "highest_NQR_line_MHz": 0.149}, "H3": {"Vzz_1e21_V_per_m2": 2.91, "asymmetry": 0.07, "isotope": "2H", "quadrupole_coupling_size_MHz": 0.201, "highest_NQR_line_MHz": 0.154}, "H4": {"Vzz_1e21_V_per_m2": 2.75, "asymmetry": 0.05, "isotope": "2H", "quadrupole_coupling_size_MHz": 0.19, "highest_NQR_line_MHz": 0.145}, "H5": {"Vzz_1e21_V_per_m2": 2.92, "asymmetry": 0.23, "isotope": "2H", "quadrupole_coupling_size_MHz": 0.202, "highest_NQR_line_MHz": 0.163}, "H6": {"Vzz_1e21_V_per_m2": 2.87, "asymmetry": 0.05, "isotope": "2H", "quadrupole_coupling_size_MHz": 0.198, "highest_NQR_line_MHz": 0.151}, "H7": {"Vzz_1e21_V_per_m2": 2.77, "asymmetry": 0.06, "isotope": "2H", "quadrupole_coupling_size_MHz": 0.191, "highest_NQR_line_MHz": 0.146}, "O": {"Vzz_1e21_V_per_m2": -15.8, "asymmetry": 0.13, "isotope": "17O", "quadrupole_coupling_size_MHz": 9.8, "highest_NQR_line_MHz": 2.93}, "N1": {"Vzz_1e21_V_per_m2": -6.55, "asymmetry": 0.4, "Vzz_axis": "at 87° to the line to its nearest atom, an H", "isotope": "14N", "quadrupole_coupling_size_MHz": 3.24, "highest_NQR_line_MHz": 2.75}, "N2": {"Vzz_1e21_V_per_m2": -8.38, "asymmetry": 0.07, "Vzz_axis": "at 57° to its shortest bond (to C)", "isotope": "14N", "quadrupole_coupling_size_MHz": 4.14, "highest_NQR_line_MHz": 3.18}}}, "ground_state": {"method": "r²SCAN+rVV10", "program": "dft", "energy_above_hull_meV_per_atom": 193, "magnetic_order": "none"}, "notes_on_the_results": {"notes": ["By Löwdin's projections, N1's p orbital along the axis of Vzz holds 1.57 electrons, and the two across it 1.24 each on average; N2's p orbital along the axis of Vzz holds 1.59 electrons, and the two across it 1.17 each on average. These counts move charge from anions to cations, so they compare only between sites with like neighbours, and to about 0.03 electron. In our tests such counts followed large changes of a gradient, but not always those of about 10%.", "The remaining notes are on the crystal's structure and ground state.", "Its volume ends 7% smaller than in the measured structure from which it began. The calculation leaves out thermal and zero-point expansion."]}, "run_times": {"this_property": ["r²SCAN+rVV10 single point with electric field gradients (38 atoms, 120 k-points): 11 s on 16 vCPUs (AMD EPYC).", "r²SCAN+rVV10 single point (38 atoms, 120 k-points): 15 s on 16 vCPUs (AMD EPYC).", "Together these used 6.9 vCPU-minutes."]}}